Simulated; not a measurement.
{"formula": "Cs3AuH4", "space_group": "Imm2", "property": "effective masses", "method": {"name": "r²SCAN+rVV10 without spin–orbit coupling or phonons, as the bare bands' conductivity masses, averaged over each edge's carriers at 300 K", "program": "The DFT code and BoltzTraP2 26.3.1", "known_error": "In our tests against HSE06 with spin–orbit coupling, r²SCAN's mean masses were 8% off for the electrons of 12 semiconductors and 13% off for the holes of nine, which were mostly too light."}, "notes": ["A carrier's mass is the harmonic mean over directions.", "The distance to the next band is the least at one k-point, among the states within 0.1 eV of the edge.", "Spin–orbit coupling on its heavy atoms can change the masses markedly.", "Coordinates of k are in the reciprocal axes of the conventional cell.", "The remaining notes are on the crystal's structure and ground state.", "The gap in r²SCAN+rVV10 is typically 20 to 30% too narrow, by our tests."], "values": {"electron_mass_mₑ": 0.67, "electron_masses_by_direction_mₑ": {"along b": 0.36, "along a": 0.81, "along c": 2.3}, "electron_density_of_states_mass_mₑ": 1.1, "effective_density_of_conduction_states_at_300_K_per_cm3": 2.8e+19, "conduction_bottom_at": "near k = (0, 0, 0.07)", "distance_to_the_next_conduction_band_eV": 0.18, "hole_mass_mₑ": 1.3, "hole_masses_by_direction_mₑ": {"along c": 1.2, "along a": 1.3, "along b": 1.5}, "hole_density_of_states_mass_mₑ": 2.7, "effective_density_of_valence_states_at_300_K_per_cm3": 1.1e+20, "valence_top_at": "zone-boundary point k = (0.5, 0, 0.5)", "distance_to_the_next_valence_band_eV": 0.05}, "structure": {"cell": {"a": 6.348, "b": 9.018, "c": 6.625}, "sites": [["Cs", "2a", 0, 0, 0], ["Cs", "4d", 0, 0.2473, 0.4576], ["Au", "2b", 0, 0.5, 0.9752], ["H", "4c", 0.2829, 0, 0.6609], ["H", "4d", 0, 0.3211, 0.8991]], "relaxed_in": "r²SCAN+rVV10", "starting_structure": "a calculated one from the Alexandria database"}, "ground_state": {"method": "r²SCAN+rVV10", "program": "dft", "energy_above_hull_meV_per_atom": 55, "magnetic_order": "none"}, "run_times": {"this_property": ["r²SCAN+rVV10 single point with band energies, 2 runs (8 atoms, 48 k-points): 10 s (bands at 1 k-point) and 19 s (bands at 58 k-points) on 4 vCPUs (Intel Xeon).", "r²SCAN+rVV10 single point with band energies, 5 runs (8 atoms, 48 k-points): from 9 s (bands at 176 k-points) to 27 s (bands at 320 k-points) on 16 vCPUs, summing to 72 s.", "BoltzTraP2, band interpolation and Boltzmann transport (8 atoms, 4 bands, 729 irreducible k-points): 24 s on 4 vCPUs (AMD EPYC).", "Together these used 23 vCPU-minutes."]}}